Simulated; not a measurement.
{"formula": "LaYO2(O2)", "space_group": "Cm", "property": "Seebeck coefficient against doping and temperature", "of": {"carriers": "electrons"}, "method": {"name": "Boltzmann equation at a constant relaxation time, on r²SCAN's bands with spin–orbit coupling", "program": "The DFT code and BoltzTraP2 26.3.1"}, "notes": ["BoltzTraP2 interpolated the bands from 411 k-points that symmetry leaves distinct, and misses further points near the edges by about 1 meV.", "Each mass is that of one parabolic band with as many electrons and the same conductivity or Seebeck coefficient.", "While one sign of carrier conducts, the coefficient depends on how the relaxation time changes with energy, and not on its length. The second set of values has scattering in proportion to the density of states, which in doped crystals missed measurements by more, nearly always falling short, and sometimes had the wrong sign.", "Doping only moves the Fermi level in the static crystal's bands, which is crude at 10²¹ per cm³. Phonon drag and polarons are left out, and whether the crystal can be so doped or so heated isn't calculated.", "The remaining notes are on the crystal's structure and ground state.", "The gap in r²SCAN is typically 20 to 30% too narrow, by our tests."], "caution": "Some of these results are doubtful; see the notes after them.", "values": {"net_doping_per_cm3": [1e+18, 1e+19, 1e+20, 1e+21], "seebeck_coefficient_microvolt_per_K": {"300 K": [-631, -433, -241, -96], "600 K": [-738, -540, -344, -165], "900 K": [-792, -593, -396, -205]}, "seebeck_coefficient_with_scattering_by_density_of_states_microvolt_per_K": {"300 K": [-570, -372, -179, -23], "600 K": [-660, -462, -266, -87], "900 K": [-721, -523, -326, -138]}, "seebeck_coefficient_by_axis_microvolt_per_K": {"best conducting": {"300 K": [-630, -432, -240, -92], "600 K": [-731, -533, -336, -155], "900 K": [-781, -582, -385, -193]}, "second": {"300 K": [-632, -435, -243, -99], "600 K": [-745, -547, -351, -175], "900 K": [-803, -605, -407, -217]}, "third": {"300 K": [-623, -426, -236, -139], "600 K": [-783, -585, -391, -222], "900 K": [-839, -641, -443, -250]}}, "conductivity_over_relaxation_time_1e18_per_ohm_m_s": {"300 K": [0.018, 0.18, 1.8, 14], "600 K": [0.013, 0.13, 1.3, 11], "900 K": [0.0096, 0.096, 0.95, 8.5]}, "conductivity_over_relaxation_time_by_axis_1e18_per_ohm_m_s": {"best conducting": {"300 K": [0.034, 0.34, 3.3, 26], "600 K": [0.024, 0.23, 2.3, 19], "900 K": [0.017, 0.17, 1.6, 14]}, "second": {"300 K": [0.02, 0.2, 1.9, 15], "600 K": [0.015, 0.15, 1.4, 12], "900 K": [0.011, 0.11, 1.1, 10]}, "third": {"300 K": [0.0014, 0.014, 0.13, 0.99], "600 K": [0.0011, 0.011, 0.11, 1.1], "900 K": [0.0011, 0.011, 0.11, 1.0]}}, "fermi_level_above_the_conduction_band_bottom_eV": {"300 K": [-0.13, -0.07, 0.0, 0.1], "600 K": [-0.32, -0.2, -0.08, 0.06], "900 K": [-0.55, -0.37, -0.19, 0.01]}, "conductivity_mass_in_electron_masses": {"300 K": [1.5, 1.5, 1.6, 2.0], "600 K": [2.2, 2.2, 2.2, 2.6], "900 K": [2.9, 2.9, 3.0, 3.3]}, "seebeck_mass_in_electron_masses": {"300 K": [2.9, 2.9, 2.9, 3.4], "600 K": [3.3, 3.3, 3.3, 3.5], "900 K": [3.4, 3.4, 3.4, 3.3]}, "highest_power_factor_over_relaxation_time_1e10_W_per_m_K2_s": {"300 K": 13, "600 K": 30, "900 K": 36}, "doping_at_that_power_factor_per_cm3": {"300 K": 5e+20, "600 K": 1e+21, "900 K": 1e+21}, "seebeck_coefficient_at_that_power_factor_microvolt_per_K": {"300 K": -127, "600 K": -165, "900 K": -205}, "gap_of_these_bands_eV": 4.11}, "structure": {"cell": {"a": 6.66, "b": 3.981, "c": 6.462, "beta": 98.01}, "sites": [["La", "2a", 0, 0, 0], ["Y", "2a", 0.398, 0, 0.4614], ["O", "2a", 0.0522, 0, 0.387], ["O", "2a", 0.3546, 0, 0.1062], ["O", "2a", 0.624, 0, 0.7869], ["O", "2a", 0.7826, 0, 0.6462]], "relaxed_in": "r²SCAN", "starting_structure": "a calculated one from the Alexandria database"}, "ground_state": {"method": "r²SCAN", "program": "dft", "energy_above_hull_meV_per_atom": 28, "magnetic_order": "none"}, "notes_on_the_results": {"notes": ["The bands have a gap of 4.11 eV, against a gap of 4.11 eV without spin–orbit coupling. r²SCAN puts empty f bands too low and filled ones too high, so these results would be unreliable if the narrow f bands of La lay near a band edge, which this calculation doesn't tell.", "Within 0.3 eV of their bottom, the conduction bands have minima at the zone-boundary point k = (0, 0, 0.5) (one valley), at a point near k = (1, 0.3, −0.5) (2 valleys, in one spin–orbit branch, 0.14 eV higher) and at a point near k = (1, 0.3, −0.5) (2 valleys, in one spin–orbit branch, 0.16 eV higher). Here k is in the reciprocal axes of the conventional cell. Valleys with a barrier of under 15 meV between them count as one. Where the coupling parts the spins, a valley that is named for a point may lie beside it.", "The values without an axis are for grains of all orientations side by side. In so low a symmetry the axes are the conductivity's principal ones, which are found anew at each doping and temperature. It can conduct under 5% as well along the third as it does at best, so the coefficient there is of little use.", "The highest power factor is sought among the dopings of 10¹⁷ to 10²¹ per cm³ that give the coefficient the carriers' own sign, and leave the Fermi level within 0.5 eV of the gap. At 600 and 900 K it is still rising at one of those limits."], "on_the_method": {"known_error": "In our only tests with gaps over 1 eV in r²SCAN, on three oxides and TiCoSb, whose gaps reach 2.2 eV, it fell short of all 14 measured coefficients, typically by a third."}}, "run_times": {"this_property": ["r²SCAN+SOC single point with band energies, 2 runs (6 atoms, 108 k-points): 14 s (bands at 141 k-points) and 37 s (bands at 310 k-points) on 16 vCPUs (AMD EPYC).", "BoltzTraP2, band interpolation and Boltzmann transport (6 atoms, 12 bands, 411 irreducible k-points): 9 s on 4 vCPUs (Intel Xeon).", "BoltzTraP2, band interpolation and search for valleys (6 atoms, 12 bands, 411 irreducible k-points): 4 s on 4 vCPUs (Intel Xeon).", "Together these used 14 vCPU-minutes."]}}